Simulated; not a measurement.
{"property": "binding energies and charge levels of a defect pair", "host": "monoclinic HfO₂", "formula": "HfO2", "space_group": "P2_1/c", "defect": "C on a site of O next to Ti on a site of Hf", "symbol": "C_O–Ti_Hf", "method": "The defects' values and the gaps are calculated by DFT, and not measured. The main ones are the hybrid HSE06's, with PBE0's and r²SCAN's beside them where those were obtained. The program is the DFT code, a plane-wave PAW code, at 420 eV, with one mean-value k-point in each supercell. In every functional the cell is held at r²SCAN's lattice, and the host's sites and the distances between them are r²SCAN's. At each charge r²SCAN relaxed many starts in the small cell (sites, bonds made or broken, spins and random moves), and the best of those in the main cell. HSE06 then relaxed the best few at the charges that might be stable, with further starts where a carrier might settle on one atom. PBE0, whose gap is wider, relaxed HSE06's lowest states again. Charged cells have Kumagai and Oba's correction (Phys. Rev. B 89, 195205), by our own code, with the static permittivity. Band edges are the perfect crystal's in the same functional, a hybrid's from a coarse mesh plus r²SCAN's change to a fine one, and they aren't shifted to the measured gap. As a check of the size, r²SCAN's lowest structures were relaxed again in the large cell. There is no spin–orbit coupling, dispersion term or vibrational energy. Each run's spin is collinear and fixed. Open shells with no net spin were tried only on dangling bonds in a covalent crystal, or where some moments had turned over by themselves. Holes on separate anions were mostly tried only with parallel spins, so their net spin is undecided.", "known_error": "Against 60 measured levels of pairs, most of them in Si and none a deep one in an oxide, this method's HSE06 missed by 0.09 eV on average and by at most 0.42, so close levels or spins may be in the wrong order, and 14 of the 60 came out metastable or at or beyond a band's edge. Against 18 measured binding energies HSE06 missed by 0.21 eV on average and by at most 0.74, nearly always binding too strongly. Other functionals' values weren't checked against measurements. Levels in wide-gap oxides and nitrides are probably less sure, since they move with the share of exact exchange. The large cell moved about 95% of r²SCAN's levels and bindings by 0.09 eV or less, though it tends to move a layered host's further. Searching 61 defects again, with three times the random moves, found a lower state in HSE06 for 5 of them, by 0.2 to 0.5 eV, and at 7 of 183 stable charges.", "definitions": "The two parts are nearest neighbours of their kinds of site, and an interstitial lies beside its partner or on an atom beside it. A binding energy is the separate parts' energy less the pair's, so it's positive where they attract. At a fixed charge the parts share it in the cheapest way that their counted states allow, which may leave a hole (h⁺) or an electron (e⁻) to the crystal. At a given Fermi level each has its own stable charge, and electrons come and go at that level. A neutral defect is the lowest of its neutral state and its charged ones with their carriers given to the crystal, at the band's edge or self-trapped. Each charge has the lowest sites, shape and spin that were found for it, so a level may join states on unlike sites. Levels are thermodynamic. Stable charges, structures and unlabelled values are HSE06's. A level at or just beyond an edge is of a localised state, and may lie inside the real gap, above all where HSE06's is too narrow. Another functional's values are for the same charges, from its own valence band, and may lie outside its own gap. They're left out where no such state was obtained in it, or its lowest isn't counted. A state isn't counted if a carrier has over 30% of its weight spread on the far half of the atoms, so shallow, hydrogen-like levels are missing, and such a donor or acceptor shows as charged across the gap. Nor is one in which the host breaks down at an extreme charge, by joining its anions with more holes than the parts bring or by further atoms leaving their sites, though most that have a milder charge's shape do count, as do most pairs with v_O at +2. Such states weren't searched in full. A state's energy is its cell's less the perfect cell's, with its electrons exchanged at the valence band's top and no reservoir for its atoms. Its nearest atoms are in Å from its middle. An atom's moment is the spin in its share of the cell, which can be a neighbour's dangling bond's. A small v is a vacancy.", "notes_with_values_in_HSE06_unless_they_name_another_method": ["Some of these results are doubtful; see the notes after them."], "band_gap_eV": {"HSE06": 5.69, "PBE0": 6.45, "r2SCAN": 4.59}, "binding_energies": {"at_fixed_charge": [{"reaction": "C_O(+6) + Ti_Hf(0) → C_O–Ti_Hf(+6)", "binding_eV": {"HSE06": 0.86, "PBE0": 0.86, "r2SCAN": 0.78, "r2SCAN_in_the_large_cell": 0.71}}, {"reaction": "C_O(+4) + Ti_Hf(0) → C_O–Ti_Hf(+4)", "binding_eV": {"HSE06": 0.77, "PBE0": 0.78, "r2SCAN": 0.73, "r2SCAN_in_the_large_cell": 0.68}}, {"reaction": "C_O(+2) + Ti_Hf(0) → C_O–Ti_Hf(+2)", "binding_eV": {"HSE06": 1.74, "PBE0": 1.74, "r2SCAN": 1.48, "r2SCAN_in_the_large_cell": 1.49}}, {"reaction": "C_O(-2) + Ti_Hf(0) → C_O–Ti_Hf(-2)", "binding_eV": {"HSE06": 0.7, "PBE0": 0.7, "r2SCAN": 0.68, "r2SCAN_in_the_large_cell": 0.69}}, {"reaction": "C_O(-2) + Ti_Hf(-1) → C_O–Ti_Hf(-3)", "binding_eV": {"HSE06": -0.57, "PBE0": -0.58, "r2SCAN": -0.48, "r2SCAN_in_the_large_cell": -0.48}}], "by_fermi_level_in_HSE06": [{"fermi_level": "the host's own trapped hole's", "reaction": "C_O(+6) + Ti_Hf(+1) + e⁻ → C_O–Ti_Hf(+6)", "binding_eV": {"HSE06": 0.66}}, {"fermi_level": "mid-gap", "reaction": "C_O(+3) + Ti_Hf(0) + e⁻ → C_O–Ti_Hf(+2)", "binding_eV": {"HSE06": 1.64}}, {"fermi_level": "the conduction band's bottom", "reaction": "C_O(-2) + Ti_Hf(-2) → C_O–Ti_Hf(-3) + e⁻", "binding_eV": {"HSE06": -0.95}}], "between_neutral_defects_in_HSE06": {"binding_eV": {"HSE06": 1.08}, "with_their_carriers_in_the_crystal": []}, "further_apart_in_r2SCAN": {"charge": -2, "about": "Some pairings beyond nearest neighbours, on the nearest pair's kinds of site, each relaxed once at its spin, with no search. A negative energy means that it's bound more strongly.", "pairings": [{"sites_apart_Å": 3.84, "energy_above_the_nearest_pair_eV": {"r2SCAN": 0.57}}, {"sites_apart_Å": 4.02, "energy_above_the_nearest_pair_eV": {"r2SCAN": 0.68}}, {"sites_apart_Å": 4.24, "energy_above_the_nearest_pair_eV": {"r2SCAN": 0.63}}, {"sites_apart_Å": 4.36, "energy_above_the_nearest_pair_eV": {"r2SCAN": 0.67}}, {"sites_apart_Å": 4.45, "energy_above_the_nearest_pair_eV": {"r2SCAN": 0.62}}, {"sites_apart_Å": 4.49, "energy_above_the_nearest_pair_eV": {"r2SCAN": 0.44}}, {"sites_apart_Å": 4.6, "energy_above_the_nearest_pair_eV": {"r2SCAN": 0.65}}, {"sites_apart_Å": 4.92, "energy_above_the_nearest_pair_eV": {"r2SCAN": 0.62}}]}}, "stable_charges_in_HSE06": [6, 4, 2, -2, -3], "charge_transition_levels": [{"transition": "(+6/+4)", "above_valence_band_eV": {"HSE06": 2.11, "PBE0": 2.48, "r2SCAN": 1.29, "r2SCAN_in_the_large_cell": 1.28}, "below_conduction_band_in_HSE06_eV": 3.58}, {"transition": "(+4/+2)", "above_valence_band_eV": {"HSE06": 2.3, "PBE0": 2.68, "r2SCAN": 1.55, "r2SCAN_in_the_large_cell": 1.53}, "below_conduction_band_in_HSE06_eV": 3.39}, {"transition": "(+2/-2)", "above_valence_band_eV": {"HSE06": 3.18, "PBE0": 3.57, "r2SCAN": 2.34, "r2SCAN_in_the_large_cell": 2.35}, "below_conduction_band_in_HSE06_eV": 2.5}, {"transition": "(-2/-3)", "above_valence_band_eV": {"HSE06": 5.01, "PBE0": 5.4, "r2SCAN": 4.49, "r2SCAN_in_the_large_cell": 4.5}, "below_conduction_band_in_HSE06_eV": 0.68}], "levels_of_metastable_charges_between": [{"transition": "(+6/+5)", "above_valence_band_eV": {"HSE06": 2.51, "r2SCAN": 1.97}, "below_conduction_band_in_HSE06_eV": 3.18}, {"transition": "(+5/+4)", "above_valence_band_eV": {"HSE06": 1.7, "r2SCAN": 0.6}, "below_conduction_band_in_HSE06_eV": 3.98}, {"transition": "(+4/+3)", "above_valence_band_eV": {"HSE06": 2.44, "r2SCAN": 1.65}, "below_conduction_band_in_HSE06_eV": 3.25}, {"transition": "(+3/+2)", "above_valence_band_eV": {"HSE06": 2.16, "r2SCAN": 1.46}, "below_conduction_band_in_HSE06_eV": 3.53}, {"transition": "(+2/+1)", "above_valence_band_eV": {"HSE06": 3.29, "r2SCAN": 2.3}, "below_conduction_band_in_HSE06_eV": 2.39}, {"transition": "(+1/0)", "above_valence_band_eV": {"HSE06": 3.23, "r2SCAN": 2.54}, "below_conduction_band_in_HSE06_eV": 2.46}, {"transition": "(0/-1)", "above_valence_band_eV": {"HSE06": 3.24, "r2SCAN": 2.26}, "below_conduction_band_in_HSE06_eV": 2.44}, {"transition": "(-1/-2)", "above_valence_band_eV": {"HSE06": 2.97, "r2SCAN": 2.25}, "below_conduction_band_in_HSE06_eV": 2.72}], "parts_alone": {"C_O": {"stable_charges_in_HSE06": [6, 4, 3, 1, -2], "charge_transition_levels": [{"transition": "(+6/+4)", "above_valence_band_eV": {"HSE06": 2.06, "PBE0": 2.44, "r2SCAN": 1.26, "r2SCAN_in_the_large_cell": 1.26}, "below_conduction_band_in_HSE06_eV": 3.62}, {"transition": "(+4/+3)", "above_valence_band_eV": {"HSE06": 2.62, "PBE0": 3.0, "r2SCAN": 1.74, "r2SCAN_in_the_large_cell": 1.76}, "below_conduction_band_in_HSE06_eV": 3.07}, {"transition": "(+3/+1)", "above_valence_band_eV": {"HSE06": 2.87, "PBE0": 3.25, "r2SCAN": 2.06, "r2SCAN_in_the_large_cell": 2.05}, "below_conduction_band_in_HSE06_eV": 2.82}, {"transition": "(+1/-2)", "above_valence_band_eV": {"HSE06": 2.97, "PBE0": 3.36, "r2SCAN": 2.19, "r2SCAN_in_the_large_cell": 2.2}, "below_conduction_band_in_HSE06_eV": 2.72}], "levels_of_metastable_charges_between": [{"transition": "(+6/+5)", "above_valence_band_eV": {"HSE06": 2.76, "r2SCAN": 1.94}, "below_conduction_band_in_HSE06_eV": 2.93}, {"transition": "(+5/+4)", "above_valence_band_eV": {"HSE06": 1.36, "r2SCAN": 0.58}, "below_conduction_band_in_HSE06_eV": 4.32}, {"transition": "(+3/+2)", "above_valence_band_eV": {"HSE06": 2.95, "PBE0": 3.33, "r2SCAN": 2.12, "r2SCAN_in_the_large_cell": 2.11}, "below_conduction_band_in_HSE06_eV": 2.74}, {"transition": "(+2/+1)", "above_valence_band_eV": {"HSE06": 2.79, "PBE0": 3.17, "r2SCAN": 1.99, "r2SCAN_in_the_large_cell": 1.99}, "below_conduction_band_in_HSE06_eV": 2.9}, {"transition": "(+1/0)", "above_valence_band_eV": {"HSE06": 3.08, "PBE0": 3.48, "r2SCAN": 2.31, "r2SCAN_in_the_large_cell": 2.32}, "below_conduction_band_in_HSE06_eV": 2.61}, {"transition": "(0/-1)", "above_valence_band_eV": {"HSE06": 2.87, "PBE0": 3.24, "r2SCAN": 1.99, "r2SCAN_in_the_large_cell": 2.0}, "below_conduction_band_in_HSE06_eV": 2.82}, {"transition": "(-1/-2)", "above_valence_band_eV": {"HSE06": 2.96, "PBE0": 3.36, "r2SCAN": 2.26, "r2SCAN_in_the_large_cell": 2.28}, "below_conduction_band_in_HSE06_eV": 2.73}]}, "Ti_Hf": {"stable_charges_in_HSE06": [1, 0, -1, -2], "charge_transition_levels": [{"transition": "(+1/0)", "above_valence_band_eV": {"HSE06": 0.31, "PBE0": 0.69}, "below_conduction_band_in_HSE06_eV": 5.38}, {"transition": "(0/-1)", "above_valence_band_eV": {"HSE06": 3.74, "PBE0": 4.12, "r2SCAN": 3.33, "r2SCAN_in_the_large_cell": 3.33}, "below_conduction_band_in_HSE06_eV": 1.95}, {"transition": "(-1/-2)", "above_valence_band_eV": {"HSE06": 5.31, "PBE0": 5.71, "r2SCAN": 4.45, "r2SCAN_in_the_large_cell": 4.45}, "below_conduction_band_in_HSE06_eV": 0.38}]}}, "states": [{"method": "HSE06", "charge": 6, "stable_for_fermi_levels_eV": [0.0, 2.11], "net_spin_μB": 0, "structure": "One C lies between the sites, with 3 O at 1.26 to 1.28 Å and 2 Hf at 2.49 to 2.82 Å. One Ti lies 0.35 Å from a 7-fold site of Hf, with 6 O at 1.80 to 2.48 Å. A 3-fold site of O is empty, 2.45 Å from the C and 2.37 Å from the Ti. Those two atoms are 3.57 Å apart.", "energy_eV": {"HSE06": 13530.97}, "of_which_Kumagai_Oba_correction_eV": 2.316, "nearest_atoms": ["C 0.52 -1.34 1.21", "Ti -0.95 1.57 -0.25", "O 0.17 -0.13 1.17", "O 0.76 -2.04 0.17", "O 0.56 -1.92 2.35", "O 0.74 2.08 0.04", "O -1.45 2.72 -1.62", "O -1.80 2.82 0.92", "O -1.50 0.22 -1.69", "O -2.27 0.30 0.81", "Hf -0.34 -0.97 -2.97", "Hf 2.54 -1.30 -0.81", "O 1.39 -1.95 -2.35", "Hf -1.55 -0.84 2.49", "O -1.86 -2.30 0.97", "O 0.88 0.54 -3.53", "O 2.83 0.15 0.67", "Hf 1.87 -3.70 1.97", "O 3.23 -2.42 0.89", "O -1.36 -2.45 -1.66"], "next_state_found": {"method": "HSE06", "higher_by_eV": {"HSE06": 0.11}, "net_spin_μB": 0, "structure": "One O lies between the sites, with 1 C at 1.26 Å, 2 Hf at 2.11 to 2.74 Å and 3 O at 2.21 to 2.55 Å. One C lies between the sites, with 3 O at 1.26 to 1.29 Å and 2 Hf at 2.51 to 2.82 Å. One Ti lies 0.34 Å from a 7-fold site of Hf, with 6 O at 1.80 to 2.28 Å. A 3-fold site of O is empty, 1.24 Å from the O, 2.10 Å from the C and 2.34 Å from the Ti. A 3-fold site of O is empty, 1.73 Å from the O, 2.34 Å from the C and 4.80 Å from the Ti. The two empty sites are 2.83 Å apart."}}, {"method": "HSE06", "charge": 5, "stable_for_fermi_levels_eV": null, "net_spin_μB": 1, "structure": "One O lies between the sites, with 1 C at 1.26 Å, 2 Hf at 2.13 to 2.75 Å and 5 O at 2.19 to 2.75 Å. One C lies between the sites, with 3 O at 1.26 to 1.28 Å and 1 Hf at 2.50 Å. One Ti lies on a 7-fold site of Hf, with 6 O at 1.90 to 2.36 Å. A 3-fold site of O is empty, 1.12 Å from the O, 2.08 Å from the C and 4.72 Å from the Ti. A 3-fold site of O is empty, 1.86 Å from the O, 2.36 Å from the C and 2.28 Å from the Ti. The two empty sites are 2.83 Å apart. Its largest moments, in μB, are 0.91 on Ti.", "energy_eV": {"HSE06": 13533.481}, "of_which_Kumagai_Oba_correction_eV": 1.58}, {"method": "HSE06", "charge": 4, "stable_for_fermi_levels_eV": [2.11, 2.3], "net_spin_μB": 0, "structure": "One C lies between the sites, with 2 O at 1.28 to 1.33 Å and 2 Hf at 2.37 to 2.62 Å. One Ti lies 0.32 Å from a 7-fold site of Hf, with 6 O at 1.81 to 2.23 Å. A 3-fold site of O is empty, 2.12 Å from the C and 2.33 Å from the Ti. Those two atoms are 2.97 Å apart.", "energy_eV": {"HSE06": 13535.184}, "of_which_Kumagai_Oba_correction_eV": 0.931, "nearest_atoms": ["C 0.40 -1.47 -0.13", "Ti -0.66 1.19 -0.90", "O 0.55 -0.68 -1.12", "O 1.00 -2.63 -0.38", "O 1.00 1.76 -0.46", "O -1.16 2.40 -2.23", "O -1.53 2.46 0.30", "O -1.80 -0.07 0.17", "O -1.49 -0.08 -2.46", "Hf -0.97 -1.38 1.79", "Hf 2.12 1.41 1.34", "O -0.02 -0.35 3.32", "O -1.67 -2.75 0.32", "O 0.73 -2.49 2.19", "Hf 2.70 -1.63 -1.40", "O 0.76 2.73 2.04", "O 2.64 -0.10 2.67", "O -1.12 -2.78 -2.26", "O 3.07 -0.17 0.08"], "next_state_found": {"method": "HSE06", "higher_by_eV": {"HSE06": 0.11}, "net_spin_μB": 0, "structure": "One O lies between the sites, with 1 C at 1.27 Å, 6 O at 2.22 to 2.88 Å and 2 Hf at 2.26 to 2.35 Å. One C lies between the sites, with 2 O at 1.27 Å and 1 Ti at 2.06 Å. One Ti lies 0.53 Å from a 7-fold site of Hf, with 6 O at 1.87 to 2.62 Å and 1 C at 2.06 Å. A 3-fold site of O is empty, 1.75 Å from the O, 1.52 Å from the C and 2.41 Å from the Ti. A 3-fold site of O is empty, 1.39 Å from the O, 2.56 Å from the C and 4.07 Å from the Ti. The two empty sites are 2.79 Å apart."}}, {"method": "HSE06", "charge": 3, "stable_for_fermi_levels_eV": null, "net_spin_μB": 1, "structure": "One C lies between the sites, with 2 O at 1.36 Å, 1 Ti at 2.11 Å and 2 Hf at 2.47 to 2.69 Å. One Ti lies 0.48 Å from a 7-fold site of Hf, with 6 O at 1.89 to 2.42 Å and 1 C at 2.11 Å. A 3-fold site of O is empty, 1.15 Å from the C and 2.41 Å from the Ti. Those two atoms are 2.11 Å apart. Of the host's other atoms, these have drawn apart: Hf–O from 2.04 to 2.67 Å. Its largest moments, in μB, are 0.41 on Ti, 0.32 on C and 0.10 on O.", "energy_eV": {"HSE06": 13537.619}, "of_which_Kumagai_Oba_correction_eV": 0.432}, {"method": "HSE06", "charge": 2, "stable_for_fermi_levels_eV": [2.3, 3.18], "net_spin_μB": 0, "structure": "One C lies between the sites, with 2 O at 1.44 to 1.47 Å, 1 Ti at 1.95 Å and 2 Hf at 2.42 to 2.74 Å. One Ti lies 0.39 Å from a 7-fold site of Hf, with 1 C at 1.95 Å and 6 O at 1.95 to 2.30 Å. A 3-fold site of O is empty, 1.03 Å from the C and 2.32 Å from the Ti. Those two atoms are 1.95 Å apart.", "energy_eV": {"HSE06": 13539.781}, "of_which_Kumagai_Oba_correction_eV": 0.099, "nearest_atoms": ["C 0.62 0.10 0.30", "Ti -1.08 -0.85 0.17", "O 0.95 -1.31 0.32", "O 0.25 0.22 1.72", "O -1.42 -2.22 -1.17", "O -2.28 0.34 1.21", "O -1.76 0.29 -1.36", "O -1.79 -2.29 1.45", "Hf 2.26 1.83 -0.13", "Hf -0.34 1.44 -2.44", "O 1.39 2.41 -1.97", "O 2.95 0.38 1.26", "O 0.87 -0.10 -3.02", "O 0.97 3.24 0.56", "Hf 1.81 -1.15 2.44", "O -1.34 2.93 -1.17", "O 3.27 0.29 -1.38"], "next_state_found": {"method": "HSE06", "higher_by_eV": {"HSE06": 0.2}, "net_spin_μB": 0, "structure": "One Ti lies 0.48 Å from a 7-fold site of Hf, with 1 C at 1.90 Å and 6 O at 1.93 to 2.27 Å. One C lies between the sites, with 2 O at 1.39 to 1.48 Å, 1 Ti at 1.90 Å and 1 Hf at 2.28 Å. A 3-fold site of O is empty, 2.44 Å from the Ti and 1.24 Å from the C. Those two atoms are 1.90 Å apart."}}, {"method": "HSE06", "charge": 1, "stable_for_fermi_levels_eV": null, "net_spin_μB": 1, "structure": "One C lies 0.77 Å from a 3-fold site of O, with 1 O at 1.38 Å, 1 Ti at 1.96 Å and 2 Hf at 2.36 to 2.68 Å. One Ti lies on a 7-fold site of Hf, with 1 C at 1.96 Å and 6 O at 1.98 to 2.23 Å. Those two atoms are 1.96 Å apart. Its largest moments, in μB, are 0.60 on C and 0.12 on O.", "energy_eV": {"HSE06": 13543.075}, "of_which_Kumagai_Oba_correction_eV": -0.045}, {"method": "HSE06", "charge": 0, "stable_for_fermi_levels_eV": null, "net_spin_μB": 0, "structure": "One C lies 0.52 Å from a 4-fold site of O, with 1 O at 1.53 Å, 1 Ti at 1.94 Å and 3 Hf at 2.25 to 2.38 Å. One Ti lies on a 7-fold site of Hf, with 6 O at 1.89 to 2.58 Å and 1 C at 1.94 Å. Those two atoms are 1.94 Å apart.", "energy_eV": {"HSE06": 13546.305}, "of_which_Kumagai_Oba_correction_eV": 0}, {"method": "HSE06", "charge": -1, "stable_for_fermi_levels_eV": null, "net_spin_μB": 1, "structure": "One C lies on a 4-fold site of O, with 1 Ti at 1.97 Å, 3 Hf at 2.25 to 2.34 Å and 6 O at 2.55 to 2.90 Å. One Ti lies on a 7-fold site of Hf, with 6 O at 1.92 to 2.35 Å and 1 C at 1.97 Å. Those two atoms are 1.97 Å apart. Its largest moments, in μB, are 0.70 on C.", "energy_eV": {"HSE06": 13549.549}, "of_which_Kumagai_Oba_correction_eV": 0.227}, {"method": "HSE06", "charge": -2, "stable_for_fermi_levels_eV": [3.18, 5.01], "net_spin_μB": 0, "structure": "One C lies on a 4-fold site of O, with 1 Ti at 1.88 Å, 3 Hf at 2.17 to 2.22 Å and 5 O at 2.66 to 2.82 Å. One Ti lies on a 7-fold site of Hf, with 1 C at 1.88 Å and 6 O at 1.99 to 2.44 Å. Those two atoms are 1.88 Å apart.", "energy_eV": {"HSE06": 13552.515}, "of_which_Kumagai_Oba_correction_eV": 0.629, "nearest_atoms": ["C -0.28 -0.62 -0.65", "Ti 0.28 0.62 0.65", "O 1.98 -0.34 1.00", "O 1.41 2.16 -0.01", "Hf -1.87 -1.79 0.27", "O -1.27 1.81 1.66", "Hf -1.46 0.31 -2.28", "Hf 0.67 -2.22 -1.86", "O -0.81 -0.82 1.97", "O 1.03 1.37 2.66", "O -0.95 1.93 -1.01", "O -2.72 -1.17 -1.60", "O 0.08 -0.82 -3.38", "O -0.86 -3.44 -0.91"], "next_state_found": {"method": "HSE06", "higher_by_eV": {"HSE06": 0.03}, "net_spin_μB": 0, "structure": "One C lies on a 4-fold site of O, with 1 Ti at 1.85 Å, 3 Hf at 2.16 to 2.21 Å and 5 O at 2.65 to 2.76 Å. One Ti lies 0.31 Å from a 7-fold site of Hf, with 1 C at 1.85 Å and 6 O at 1.97 to 2.57 Å. Those two atoms are 1.85 Å apart."}}, {"method": "HSE06", "charge": -3, "stable_for_fermi_levels_eV": [5.01, 5.69], "net_spin_μB": 1, "structure": "One C lies on a 4-fold site of O, with 1 Ti at 2.04 Å, 3 Hf at 2.11 to 2.16 Å and 2 O at 2.66 to 2.73 Å. One Ti lies on a 7-fold site of Hf, with 1 C at 2.04 Å and 6 O at 2.07 to 2.55 Å. Those two atoms are 2.04 Å apart. Its largest moments, in μB, are 0.90 on Ti.", "energy_eV": {"HSE06": 13557.523}, "of_which_Kumagai_Oba_correction_eV": 1.217, "nearest_atoms": ["C -0.30 -0.65 -0.72", "Ti 0.30 0.65 0.72", "O 2.08 -0.36 1.01", "O 1.46 2.25 -0.04", "Hf -1.83 -1.75 0.23", "Hf 0.68 -2.16 -1.86", "Hf -1.42 0.31 -2.29", "O 1.05 1.38 2.62", "O -0.81 -0.82 1.98", "O -1.30 1.89 1.70", "O -0.96 1.98 -1.06", "O -2.76 -1.12 -1.62", "O 0.12 -0.80 -3.44", "O -0.84 -3.44 -0.92"], "next_state_found": {"method": "HSE06", "higher_by_eV": {"HSE06": 0.05}, "net_spin_μB": 1, "structure": "One C lies on a 4-fold site of O, with 1 Ti at 2.08 Å, 3 Hf at 2.08 to 2.14 Å and 1 O at 2.67 Å. One Ti lies on a 7-fold site of Hf, with 1 C at 2.08 Å and 6 O at 2.09 to 2.37 Å. Those two atoms are 2.08 Å apart. Its largest moments, in μB, are 0.88 on Ti."}}, {"method": "HSE06", "charge": -4, "stable_for_fermi_levels_eV": null, "net_spin_μB": 0, "structure": "One C lies on a 4-fold site of O, with 1 Ti at 2.09 Å, 3 Hf at 2.10 Å and 2 O at 2.65 to 2.69 Å. One Ti lies 0.33 Å from a 7-fold site of Hf, with 6 O at 2.01 to 2.62 Å and 1 C at 2.09 Å. Those two atoms are 2.09 Å apart.", "energy_eV": {"HSE06": 13564.3}, "of_which_Kumagai_Oba_correction_eV": 1.972}], "search": {"charges_tried": [-4, -3, -2, -1, 0, 1, 2, 3, 4, 5, 6, 7, 8], "r2SCAN_relaxations_in_the_small_cell": 747, "r2SCAN_relaxations_in_the_main_cell": 97, "HSE06_relaxations": 49}, "host_crystal": {"lattice": "relaxed in r²SCAN", "primitive_cell_Å": ["5.1140 0.0000 -0.0063", "0.0000 5.1815 0.0000", "-0.8642 0.0000 5.2243"], "atoms_Å": ["Hf 0.8923 0.2168 1.5230", "Hf 3.3574 4.9648 3.6950", "Hf 3.7896 2.8075 1.0828", "Hf 0.4602 2.3740 4.1351", "O -0.1845 3.8465 2.7241", "O 4.4343 1.3350 2.4938", "O 4.0022 1.2557 5.1060", "O 0.2476 3.9258 0.1120", "O 1.6318 0.8613 3.4243", "O 2.6180 4.3202 1.7937", "O 2.1859 3.4521 4.4058", "O 2.0639 1.7294 0.8121"], "static_permittivity_in_r2SCAN_xx_yy_zz": [19.8, 18.3, 15.0], "supercells": {"small": {"atoms": 96, "nearest_image_Å": 10.6}, "main": {"atoms": 144, "nearest_image_Å": 12.4, "matrix": [[-1, 2, -1], [1, 2, 1], [2, -1, -1]], "k_point": [0.23, -0.23, -0.208]}, "large": {"atoms": 288, "nearest_image_Å": 15.9}}}, "notes_on_the_results": {"notes_with_values_in_HSE06_unless_they_name_another_method": ["C_O–Ti_Hf(+6) fits a point charge poorly, so its correction may be off by 0.2 eV, by a rough estimate.", "C_O–Ti_Hf(-3) has more electrons than such parts usually hold, near the conduction band, so some may be the host's own.", "C_O(+6) has more of the host's atoms off their sites than at -2, so its further carriers may be held by the rearranged host as much as by the defect.", "C_O(+6) has a charge correction of 3.3 eV, so its energy is less sure.", "C_O(+6) fits a point charge poorly, so its correction may be off by 0.2 eV, by a rough estimate.", "C_O(+2) has another spin within 0.1 eV, so its spin is undecided.", "In HSE06 the host traps a hole by itself, 0.10 eV from the band's edge, so a further one that a defect holds no more than 0.05 eV deeper isn't counted."]}, "run_times": ["search of many r²SCAN relaxations, four at a time, in the small cell, 16 runs (96 atoms): 1,528 to 5,312 s each on 16 vCPUs (AMD EPYC).", "r²SCAN relaxation, in the main cell, 106 runs: 71 to 562 s each on 8 vCPUs (AMD EPYC, Intel Xeon).", "HSE06 band edges, in the primitive cell (12 atoms): 17 s on 32 vCPUs (AMD EPYC).", "r²SCAN band edges, in the primitive cell, 2 runs (12 atoms): 8 to 42 s each on 32 vCPUs (AMD EPYC).", "HSE06 relaxation, in the main cell, 50 runs: 7 to 34 s each on one H100.", "r²SCAN relaxation, in the large cell: 94 s on 32 vCPUs (AMD EPYC).", "r²SCAN relaxation, in the large cell, 5 runs: 8 to 13 s each on one H100.", "PBE0 relaxation, in the main cell, 6 runs: 6 to 15 s each on one H100.", "PBE0 band edges, in the primitive cell (12 atoms): 15 s on 32 vCPUs (AMD EPYC)."]}